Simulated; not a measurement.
{"material": "amorphous Si₀.₈Be₀.₂O₁.₈ on Si", "family": "amorphous insulators on silicon, germanium and other cubic channels", "design": {"channel": "Si", "host": "Si", "guest": "Be", "share": 0.2, "nitrogen": 0}, "what": "one periodic stack of amorphous Si₀.₈Be₀.₂O₁.₈ and Si(001), with two interfaces", "formula": "Be9O97Si124", "method": "A stack is periodic, with two abrupt interfaces on Si(001), and has no native oxide, interlayer, hydrogen or fixed charge. The insulator has just enough extra anions to take the electrons of the faces' cut bonds. The insulator was melted and quenched between the faces by the learned potential PET-MAD, with every mass set to 25 u, under restraints that keep the channel whole, its back bonds free of anions, the anions apart and the film unpolarised. Then r²SCAN relaxed it for up to about eight steps at one k-point, with the channel's inner planes held, and lined up the two sides by the potentials at their atoms. The insulator's edges are medians over 6 cells of the glass alone, which PET-MAD quenched and r²SCAN relaxed. They are from PBE0 with 1/ε∞ of exact exchange, in one snapshot of PET-MAD's zero-point and 300 K vibrations. The channel's edges are HSE06's at r²SCAN's lattice, with the valence edge raised as spin–orbit coupling raises r²SCAN's. The code is our DFT code, but for the channel's lattice and spin–orbit shift and the glass's ε∞, which are VASP's.", "check_against_measurements": {"summary": "This method failed its check, against internal photoemission from one group on 12 channels and photoemission from seven groups on silicon. Between channels, a change in the insulator's conduction edge over the channel's valence edge was 0.68 eV off (root mean square), where 0.5 was allowed and predicting no change gives 0.70. A change of insulator was 0.69 eV off for electrons, against 0.64, and 0.87 for holes, against 0.92. Without silica, both were about twice as far off as predicting no change. Against internal photoemission, the conduction edges of insulators other than silica lay 0.5 eV too low on silicon, on average, and 0.5 eV too high on germanium. Barriers for holes were 0.7 eV too high on average, and Al₂O₃'s and HfO₂'s on silicon 0.9 to 2.3 eV too high. Nine of the alloy channels weren't compared, SiGe among them. The channel's gap, which the barrier for electrons subtracts, is unchecked, as are the density, the permittivity and the bonds.", "properties": {}}, "caveats": ["The potential feels no long-range field, and it sets where the ions near the interface end up, and so the interface's dipole. Melting eight pairs again in r²SCAN moved their mean barriers by up to 0.7 eV, and the standard errors leave that out.", "A stack has a gap if r²SCAN gives it over 0.3 eV at its one k-point. The others are averaged in, and the mean is unsound if they are the majority.", "By our own rule, a cell is partly crystallised if its cations' strongest Bragg peak is over half a perfect crystal's. Glassy ones have 0.15 to 0.4 of it, and some lie between.", "The hybrid's gaps of these glasses can miss those of real films by about 2 eV either way. Silica's is 9.9 eV against a measured 8.9 (Afanas'ev and Stesmans, 2000)."], "against_photoemission": "This very pair wasn't compared. In the check's SiO₂ on Si, the insulator's conduction edge over the channel's valence edge is 0.11 eV below the median of 3 series of measurements (whose values span 0.2 eV), and the barrier for holes is 1.13 eV above the median of 5 series of measurements (whose values span 0.5 eV). This design may miss by another amount.", "this_stack": {"electron_barrier_ev": 4.14, "hole_barrier_ev": 4.034, "r2scan_gap_at_one_k_point_ev": 0.016}, "mean_of_all_stacks": {"electron_barrier_ev": 3.11, "hole_barrier_ev": 5.065, "percent_with_a_gap": 80.0}, "partly_crystallised": false, "strongest_bragg_peak_of_the_cations": 0.249, "mean_atom_of_the_channel_faces": {"bonds_to_insulator_anions": 1.875, "bonds_to_insulator_cations": 0.0, "bonds_along_the_face": 0.125, "share_with_under_four_bonds": 0.0}, "largest_force_left_ev_angstrom": 0.104, "quench_ps": 14.1, "structure_from_learned_potential": {"lattice_angstrom": [[10.88, 0.0, 0.0], [0.0, 10.88, 0.0], [0.0, 0.0, 31.575]], "sites_fractional": [["Si", 0.9681, 0.9842, 0.4311], ["Si", 0.2878, 0.2528, 0.4359], ["Si", 0.0456, 0.5505, 0.4454], ["Si", 0.2449, 0.7504, 0.422], ["Si", 0.4524, 0.9488, 0.428], ["Si", 0.731, 0.2747, 0.4347], ["Si", 0.4791, 0.4713, 0.4285], ["Si", 0.7618, 0.7754, 0.4324], ["Si", 0.1282, 0.3765, 0.3998], ["Si", 0.3724, 0.1142, 0.3863], ["Si", 0.1129, 0.8811, 0.3858], ["Si", 0.3743, 0.6178, 0.3861], ["Si", 0.6174, 0.3745, 0.383], ["Si", 0.865, 0.1384, 0.3931], ["Si", 0.6191, 0.8709, 0.3879], ["Si", 0.8817, 0.6265, 0.3951], ["Si", 0.0014, 0.2558, 0.35], ["Si", 0.2436, 0.9992, 0.3433], ["Si", 0.9947, 0.7461, 0.3451], ["Si", 0.2444, 0.4917, 0.3466], ["Si", 0.4963, 0.2425, 0.3432], ["Si", 0.7459, 0.0058, 0.347], ["Si", 0.4997, 0.7454, 0.344], ["Si", 0.7553, 0.5037, 0.3469], ["Si", 0.125, 0.125, 0.3015], ["Si", 0.375, 0.375, 0.3015], ["Si", 0.125, 0.625, 0.3015], ["Si", 0.375, 0.875, 0.3015], ["Si", 0.625, 0.125, 0.3015], ["Si", 0.875, 0.375, 0.3015], ["Si", 0.625, 0.625, 0.3015], ["Si", 0.875, 0.875, 0.3015], ["Si", 0.0, 0.0, 0.2584], ["Si", 0.25, 0.25, 0.2584], ["Si", 0.0, 0.5, 0.2584], ["Si", 0.25, 0.75, 0.2584], ["Si", 0.5, 0.0, 0.2584], ["Si", 0.75, 0.25, 0.2584], ["Si", 0.5, 0.5, 0.2584], ["Si", 0.75, 0.75, 0.2584], ["Si", 0.125, 0.375, 0.2154], ["Si", 0.375, 0.125, 0.2154], ["Si", 0.125, 0.875, 0.2154], ["Si", 0.375, 0.625, 0.2154], ["Si", 0.625, 0.375, 0.2154], ["Si", 0.875, 0.125, 0.2154], ["Si", 0.625, 0.875, 0.2154], ["Si", 0.875, 0.625, 0.2154], ["Si", 0.0, 0.25, 0.1723], ["Si", 0.25, 0.0, 0.1723], ["Si", 0.0, 0.75, 0.1723], ["Si", 0.25, 0.5, 0.1723], ["Si", 0.5, 0.25, 0.1723], ["Si", 0.75, 0.0, 0.1723], ["Si", 0.5, 0.75, 0.1723], ["Si", 0.75, 0.5, 0.1723], ["Si", 0.125, 0.125, 0.1292], ["Si", 0.375, 0.375, 0.1292], ["Si", 0.125, 0.625, 0.1292], ["Si", 0.375, 0.875, 0.1292], ["Si", 0.625, 0.125, 0.1292], ["Si", 0.875, 0.375, 0.1292], ["Si", 0.625, 0.625, 0.1292], ["Si", 0.875, 0.875, 0.1292], ["Si", 0.0006, 0.9977, 0.0824], ["Si", 0.2459, 0.2585, 0.0879], ["Si", 0.9932, 0.5044, 0.086], ["Si", 0.2508, 0.7532, 0.0875], ["Si", 0.5001, 0.0003, 0.0884], ["Si", 0.7533, 0.2504, 0.0843], ["Si", 0.5017, 0.4942, 0.0874], ["Si", 0.7585, 0.7505, 0.0852], ["Si", 0.12, 0.383, 0.0444], ["Si", 0.3831, 0.1389, 0.0501], ["Si", 0.1424, 0.877, 0.0397], ["Si", 0.3723, 0.6207, 0.0481], ["Si", 0.6313, 0.3819, 0.0424], ["Si", 0.8745, 0.1273, 0.0378], ["Si", 0.6316, 0.8833, 0.0466], ["Si", 0.8839, 0.6304, 0.0381], ["Si", 0.0293, 0.2352, 0.9987], ["Si", 0.255, 0.0403, 0.0035], ["Si", 0.0609, 0.714, 0.9981], ["Si", 0.2149, 0.5401, 0.0043], ["Si", 0.5149, 0.2406, 0.0023], ["Si", 0.7164, 0.027, 0.9972], ["Si", 0.5208, 0.7317, 0.0121], ["Si", 0.7293, 0.5265, 0.9961], ["O", 0.3519, 0.0392, 0.9634], ["O", 0.002, 0.286, 0.9516], ["O", 0.7785, 0.5054, 0.7206], ["O", 0.1763, 0.0056, 0.9159], ["Be", 0.5024, 0.4006, 0.5618], ["O", 0.8682, 0.8783, 0.4432], ["O", 0.4482, 0.5977, 0.8374], ["Be", 0.7468, 0.1073, 0.5882], ["O", 0.4819, 0.8425, 0.7374], ["O", 0.4078, 0.975, 0.8018], ["O", 0.4159, 0.6444, 0.9166], ["O", 0.6117, 0.5231, 0.8982], ["Be", 0.6511, 0.9665, 0.6313], ["O", 0.3318, 0.6629, 0.7664], ["O", 0.4878, 0.3146, 0.6047], ["Si", 0.05, 0.4882, 0.5432], ["Be", 0.4672, 0.6923, 0.7453], ["Si", 0.0018, 0.2254, 0.5769], ["O", 0.7565, 0.9598, 0.9541], ["O", 0.2069, 0.5754, 0.8338], ["O", 0.1542, 0.6576, 0.4499], ["Si", 0.2701, 0.987, 0.6373], ["Si", 0.3236, 0.009, 0.9137], ["O", 0.5599, 0.5131, 0.4693], ["O", 0.3375, 0.203, 0.8013], ["O", 0.9801, 0.8757, 0.6861], ["Si", 0.331, 0.3646, 0.9343], ["O", 0.7724, 0.9708, 0.6058], ["Si", 0.4352, 0.3151, 0.7906], ["Si", 0.3319, 0.5971, 0.6642], ["O", 0.0694, 0.0299, 0.7429], ["Be", 0.504, 0.1889, 0.7201], ["O", 0.8848, 0.0001, 0.8051], ["Si", 0.0742, 0.5362, 0.8525], ["O", 0.4343, 0.6981, 0.6813], ["O", 0.4785, 0.1687, 0.5323], ["O", 0.8379, 0.7709, 0.9116], ["Si", 0.9838, 0.7745, 0.9031], ["O", 0.5945, 0.6415, 0.7464], ["O", 0.6017, 0.0979, 0.6166], ["O", 0.7224, 0.1389, 0.5423], ["Si", 0.4772, 0.5415, 0.8844], ["Si", 0.9145, 0.6278, 0.6209], ["Si", 0.0158, 0.9818, 0.5244], ["Be", 0.2009, 0.6609, 0.7364], ["Si", 0.0373, 0.0085, 0.6942], ["Si", 0.9353, 0.2289, 0.6497], ["O", 0.2332, 0.8883, 0.6019], ["O", 0.7095, 0.3062, 0.8886], ["O", 0.8352, 0.5124, 0.8751], ["O", 0.0636, 0.2541, 0.6234], ["Be", 0.7347, 0.4473, 0.9039], ["O", 0.8844, 0.7612, 0.6025], ["Si", 0.0916, 0.0264, 0.8744], ["Si", 0.8373, 0.499, 0.8252], ["O", 0.9353, 0.1119, 0.6797], ["Si", 0.6816, 0.2892, 0.8396], ["O", 0.3827, 0.3664, 0.4469], ["O", 0.6387, 0.1972, 0.4663], ["O", 0.3865, 0.422, 0.8924], ["O", 0.0761, 0.7201, 0.7419], ["O", 0.0841, 0.4163, 0.8842], ["O", 0.8787, 0.3439, 0.6733], ["O", 0.3745, 0.8755, 0.9018], ["O", 0.4944, 0.3028, 0.7445], ["Si", 0.251, 0.8643, 0.5515], ["Si", 0.3235, 0.0762, 0.8258], ["O", 0.3092, 0.7299, 0.5436], ["O", 0.225, 0.2648, 0.9236], ["O", 0.3304, 0.9793, 0.5345], ["O", 0.2853, 0.168, 0.4802], ["O", 0.9875, 0.5554, 0.5833], ["Si", 0.9699, 0.7382, 0.7072], ["O", 0.1961, 0.5114, 0.5477], ["Si", 0.4738, 0.1671, 0.6213], ["O", 0.1356, 0.1289, 0.9971], ["O", 0.6469, 0.931, 0.7938], ["O", 0.2667, 0.4728, 0.9625], ["Si", 0.3107, 0.5931, 0.5656], ["O", 0.1771, 0.0288, 0.8312], ["Si", 0.5046, 0.3674, 0.6563], ["O", 0.5977, 0.876, 0.6606], ["O", 0.3455, 0.8472, 0.4435], ["O", 0.6228, 0.6349, 0.9942], ["Si", 0.7772, 0.4531, 0.674], ["Si", 0.4623, 0.7797, 0.9251], ["Si", 0.5215, 0.9606, 0.7684], ["O", 0.6032, 0.8089, 0.9148], ["O", 0.0431, 0.7726, 0.9513], ["O", 0.3693, 0.0955, 0.8753], ["O", 0.7756, 0.4597, 0.956], ["O", 0.1191, 0.8758, 0.5289], ["O", 0.7282, 0.565, 0.5284], ["Si", 0.3324, 0.5681, 0.8072], ["Si", 0.6186, 0.2049, 0.517], ["O", 0.5375, 0.3229, 0.8274], ["Si", 0.387, 0.0814, 0.5041], ["O", 0.041, 0.6595, 0.8796], ["O", 0.0365, 0.1654, 0.8803], ["O", 0.47, 0.224, 0.671], ["O", 0.0446, 0.0992, 0.5554], ["Si", 0.0826, 0.2857, 0.9073], ["O", 0.984, 0.6457, 0.6659], ["O", 0.445, 0.8045, 0.976], ["O", 0.7401, 0.9607, 0.8704], ["O", 0.7732, 0.3873, 0.4679], ["O", 0.1546, 0.0351, 0.6635], ["O", 0.0086, 0.5252, 0.495], ["O", 0.0068, 0.9048, 0.8779], ["O", 0.483, 0.0128, 0.4732], ["O", 0.8898, 0.9186, 0.5376], ["O", 0.3457, 0.1002, 0.6141], ["O", 0.4336, 0.5159, 0.5582], ["Si", 0.8055, 0.8557, 0.5741], ["O", 0.3453, 0.4318, 0.7892], ["O", 0.6125, 0.1329, 0.9884], ["O", 0.6908, 0.7365, 0.4734], ["O", 0.8635, 0.2017, 0.6026], ["O", 0.0184, 0.0352, 0.4766], ["O", 0.6446, 0.389, 0.6648], ["O", 0.0145, 0.3414, 0.5463], ["O", 0.7954, 0.5446, 0.6341], ["Be", 0.9941, 0.0111, 0.78], ["O", 0.61, 0.3567, 0.5298], ["Si", 0.74, 0.6272, 0.7486], ["O", 0.435, 0.2999, 0.9645], ["O", 0.5356, 0.0641, 0.7336], ["Si", 0.7459, 0.0108, 0.8219], ["Be", 0.6957, 0.7013, 0.5199], ["Si", 0.7337, 0.8756, 0.911], ["O", 0.3624, 0.9286, 0.6714], ["O", 0.2933, 0.6213, 0.6158], ["O", 0.8311, 0.7316, 0.7274], ["O", 0.6969, 0.1487, 0.8223], ["O", 0.2228, 0.592, 0.6959], ["O", 0.4073, 0.4676, 0.6658], ["Si", 0.4758, 0.8421, 0.6845], ["O", 0.6862, 0.7946, 0.5554], ["Si", 0.6759, 0.4659, 0.4974], ["O", 0.9859, 0.5021, 0.8136], ["O", 0.7791, 0.6109, 0.7974], ["O", 0.7719, 0.3722, 0.8096]]}, "structure_after_r2scan": {"lattice_angstrom": [[10.88, 0.0, 0.0], [0.0, 10.88, 0.0], [0.0, 0.0, 31.575]], "sites_fractional": [["Si", 0.972, 0.9808, 0.4292], ["Si", 0.2905, 0.2518, 0.4341], ["Si", 0.0463, 0.549, 0.4427], ["Si", 0.2459, 0.7484, 0.4195], ["Si", 0.4531, 0.9483, 0.4262], ["Si", 0.7323, 0.2718, 0.4327], ["Si", 0.4834, 0.469, 0.4266], ["Si", 0.7634, 0.7736, 0.4311], ["Si", 0.1293, 0.3754, 0.399], ["Si", 0.3735, 0.1136, 0.3849], ["Si", 0.1141, 0.8797, 0.3839], ["Si", 0.3778, 0.6157, 0.3852], ["Si", 0.6205, 0.3726, 0.3811], ["Si", 0.8681, 0.1374, 0.3926], ["Si", 0.6203, 0.8706, 0.387], ["Si", 0.8823, 0.6237, 0.3939], ["Si", 0.0022, 0.2556, 0.3493], ["Si", 0.2443, 0.9988, 0.3425], ["Si", 0.9941, 0.7449, 0.3445], ["Si", 0.2452, 0.4913, 0.3463], ["Si", 0.4963, 0.2422, 0.3425], ["Si", 0.7469, 0.0056, 0.3468], ["Si", 0.5001, 0.7459, 0.3436], ["Si", 0.7562, 0.504, 0.3459], ["Si", 0.125, 0.125, 0.3015], ["Si", 0.375, 0.375, 0.3015], ["Si", 0.125, 0.625, 0.3015], ["Si", 0.375, 0.875, 0.3015], ["Si", 0.625, 0.125, 0.3015], ["Si", 0.875, 0.375, 0.3015], ["Si", 0.625, 0.625, 0.3015], ["Si", 0.875, 0.875, 0.3015], ["Si", 0.0, 0.0, 0.2584], ["Si", 0.25, 0.25, 0.2584], ["Si", 0.0, 0.5, 0.2584], ["Si", 0.25, 0.75, 0.2584], ["Si", 0.5, 0.0, 0.2584], ["Si", 0.75, 0.25, 0.2584], ["Si", 0.5, 0.5, 0.2584], ["Si", 0.75, 0.75, 0.2584], ["Si", 0.125, 0.375, 0.2154], ["Si", 0.375, 0.125, 0.2154], ["Si", 0.125, 0.875, 0.2154], ["Si", 0.375, 0.625, 0.2154], ["Si", 0.625, 0.375, 0.2154], ["Si", 0.875, 0.125, 0.2154], ["Si", 0.625, 0.875, 0.2154], ["Si", 0.875, 0.625, 0.2154], ["Si", 0.0, 0.25, 0.1723], ["Si", 0.25, 0.0, 0.1723], ["Si", 0.0, 0.75, 0.1723], ["Si", 0.25, 0.5, 0.1723], ["Si", 0.5, 0.25, 0.1723], ["Si", 0.75, 0.0, 0.1723], ["Si", 0.5, 0.75, 0.1723], ["Si", 0.75, 0.5, 0.1723], ["Si", 0.125, 0.125, 0.1292], ["Si", 0.375, 0.375, 0.1292], ["Si", 0.125, 0.625, 0.1292], ["Si", 0.375, 0.875, 0.1292], ["Si", 0.625, 0.125, 0.1292], ["Si", 0.875, 0.375, 0.1292], ["Si", 0.625, 0.625, 0.1292], ["Si", 0.875, 0.875, 0.1292], ["Si", 0.0, 0.9968, 0.0821], ["Si", 0.2463, 0.258, 0.0877], ["Si", 0.9934, 0.5029, 0.0858], ["Si", 0.2518, 0.7519, 0.087], ["Si", 0.5011, 0.9993, 0.0882], ["Si", 0.7534, 0.249, 0.084], ["Si", 0.5015, 0.4946, 0.0869], ["Si", 0.758, 0.75, 0.0847], ["Si", 0.1198, 0.3809, 0.0438], ["Si", 0.3821, 0.1365, 0.0498], ["Si", 0.139, 0.8736, 0.0392], ["Si", 0.3707, 0.6177, 0.0466], ["Si", 0.6291, 0.3788, 0.0421], ["Si", 0.8721, 0.1236, 0.0368], ["Si", 0.63, 0.8808, 0.0454], ["Si", 0.8837, 0.6287, 0.0375], ["Si", 0.0285, 0.2315, 0.9987], ["Si", 0.2525, 0.0364, 0.004], ["Si", 0.0583, 0.7116, 0.9968], ["Si", 0.2124, 0.5373, 0.003], ["Si", 0.513, 0.2379, 0.0018], ["Si", 0.7121, 0.0246, 0.9955], ["Si", 0.5218, 0.727, 0.0106], ["Si", 0.7289, 0.5226, 0.9951], ["O", 0.348, 0.0312, 0.9634], ["O", 0.0007, 0.2823, 0.9513], ["O", 0.7796, 0.5012, 0.7174], ["O", 0.1712, 0.0053, 0.9152], ["Be", 0.5041, 0.3964, 0.5596], ["O", 0.8704, 0.8763, 0.4398], ["O", 0.451, 0.5874, 0.8367], ["Be", 0.7506, 0.1068, 0.5846], ["O", 0.4788, 0.8335, 0.7349], ["O", 0.4002, 0.9629, 0.8008], ["O", 0.4164, 0.6379, 0.9153], ["O", 0.6129, 0.5152, 0.8975], ["Be", 0.6654, 0.9769, 0.633], ["O", 0.3385, 0.6579, 0.7684], ["O", 0.4865, 0.316, 0.6029], ["Si", 0.0532, 0.4875, 0.5399], ["Be", 0.4765, 0.6924, 0.753], ["Si", 0.0064, 0.2249, 0.5735], ["O", 0.747, 0.9593, 0.9512], ["O", 0.2056, 0.5753, 0.8351], ["O", 0.1539, 0.6567, 0.4469], ["Si", 0.2799, 0.9833, 0.6366], ["Si", 0.3181, 0.001, 0.9141], ["O", 0.5659, 0.5109, 0.4668], ["O", 0.3438, 0.1939, 0.8017], ["O", 0.989, 0.8714, 0.6852], ["Si", 0.328, 0.3611, 0.9339], ["O", 0.7781, 0.9719, 0.6033], ["Si", 0.4313, 0.3127, 0.7906], ["Si", 0.353, 0.6124, 0.6577], ["O", 0.067, 0.0362, 0.7405], ["Be", 0.4954, 0.1896, 0.7199], ["O", 0.8745, 0.004, 0.8005], ["Si", 0.072, 0.534, 0.853], ["O", 0.4707, 0.7053, 0.6615], ["O", 0.4797, 0.1682, 0.5302], ["O", 0.831, 0.7713, 0.9087], ["Si", 0.9777, 0.7746, 0.9017], ["O", 0.6004, 0.6406, 0.7446], ["O", 0.6099, 0.1033, 0.6147], ["O", 0.7247, 0.1334, 0.5384], ["Si", 0.4777, 0.5336, 0.8844], ["Si", 0.9258, 0.6281, 0.6192], ["Si", 0.0206, 0.9773, 0.5231], ["Be", 0.2169, 0.6745, 0.7359], ["Si", 0.0423, 0.0066, 0.6918], ["Si", 0.9389, 0.2264, 0.6461], ["O", 0.2438, 0.8843, 0.6008], ["O", 0.7107, 0.3001, 0.8858], ["O", 0.834, 0.5054, 0.873], ["O", 0.067, 0.2544, 0.62], ["Be", 0.7354, 0.4405, 0.9031], ["O", 0.8957, 0.762, 0.6005], ["Si", 0.0881, 0.026, 0.8737], ["Si", 0.8406, 0.4902, 0.8232], ["O", 0.94, 0.1057, 0.674], ["Si", 0.6787, 0.2857, 0.8371], ["O", 0.3866, 0.3644, 0.4441], ["O", 0.6369, 0.1955, 0.4634], ["O", 0.387, 0.415, 0.8918], ["O", 0.0836, 0.7122, 0.7412], ["O", 0.0816, 0.4151, 0.8846], ["O", 0.8774, 0.3395, 0.669], ["O", 0.3596, 0.8642, 0.9017], ["O", 0.4864, 0.3044, 0.7437], ["Si", 0.2554, 0.86, 0.5506], ["Si", 0.3237, 0.068, 0.8266], ["O", 0.3143, 0.7271, 0.5402], ["O", 0.2239, 0.2607, 0.9218], ["O", 0.3299, 0.9768, 0.5321], ["O", 0.2875, 0.1667, 0.4781], ["O", 0.9958, 0.5557, 0.5805], ["Si", 0.9796, 0.7334, 0.7061], ["O", 0.2, 0.5093, 0.5411], ["Si", 0.4796, 0.1682, 0.6206], ["O", 0.136, 0.1269, 0.9948], ["O", 0.6407, 0.9271, 0.7901], ["O", 0.2613, 0.4719, 0.9601], ["Si", 0.3146, 0.5879, 0.5608], ["O", 0.1769, 0.0272, 0.8312], ["Si", 0.5047, 0.3715, 0.6548], ["O", 0.6173, 0.8951, 0.6656], ["O", 0.3458, 0.847, 0.4401], ["O", 0.6235, 0.6316, 0.9911], ["Si", 0.7799, 0.4527, 0.6704], ["Si", 0.4582, 0.775, 0.9234], ["Si", 0.5121, 0.9561, 0.7666], ["O", 0.5947, 0.8105, 0.9088], ["O", 0.0371, 0.7693, 0.9497], ["O", 0.372, 0.0841, 0.8756], ["O", 0.7755, 0.4545, 0.9547], ["O", 0.1214, 0.87, 0.5291], ["O", 0.7344, 0.5615, 0.5259], ["Si", 0.3298, 0.561, 0.8088], ["Si", 0.6198, 0.2017, 0.5145], ["O", 0.5376, 0.3298, 0.8255], ["Si", 0.388, 0.0798, 0.5028], ["O", 0.0323, 0.66, 0.877], ["O", 0.0336, 0.1656, 0.8787], ["O", 0.4746, 0.2273, 0.6698], ["O", 0.0498, 0.0986, 0.5521], ["Si", 0.0806, 0.2831, 0.9073], ["O", 0.9966, 0.6431, 0.6639], ["O", 0.4484, 0.8001, 0.974], ["O", 0.7364, 0.9601, 0.867], ["O", 0.7766, 0.3834, 0.4656], ["O", 0.1625, 0.031, 0.662], ["O", 0.0069, 0.5248, 0.492], ["O", 0.0022, 0.9046, 0.8761], ["O", 0.4834, 0.0112, 0.4714], ["O", 0.8922, 0.917, 0.5351], ["O", 0.3537, 0.0976, 0.6126], ["O", 0.437, 0.511, 0.5517], ["Si", 0.8116, 0.8542, 0.573], ["O", 0.3341, 0.4244, 0.7902], ["O", 0.6095, 0.1316, 0.986], ["O", 0.6943, 0.7368, 0.4727], ["O", 0.8675, 0.2009, 0.5984], ["O", 0.0264, 0.0264, 0.4746], ["O", 0.646, 0.3952, 0.6591], ["O", 0.0181, 0.3402, 0.5425], ["O", 0.8056, 0.5459, 0.6315], ["Be", 0.9833, 0.019, 0.7758], ["O", 0.6132, 0.3531, 0.5275], ["Si", 0.7462, 0.6224, 0.7465], ["O", 0.4319, 0.298, 0.9642], ["O", 0.5174, 0.0622, 0.7326], ["Si", 0.7369, 0.0095, 0.8189], ["Be", 0.7014, 0.698, 0.519], ["Si", 0.7265, 0.8759, 0.9082], ["O", 0.3756, 0.9262, 0.6692], ["O", 0.2953, 0.6088, 0.6108], ["O", 0.8392, 0.7243, 0.7249], ["O", 0.6815, 0.1455, 0.8185], ["O", 0.2556, 0.6467, 0.6916], ["O", 0.4092, 0.4733, 0.6655], ["Si", 0.4916, 0.8406, 0.6817], ["O", 0.6934, 0.79, 0.5547], ["Si", 0.6799, 0.462, 0.4957], ["O", 0.9894, 0.4939, 0.8129], ["O", 0.7849, 0.6024, 0.795], ["O", 0.7744, 0.3639, 0.8072]]}, "definitions": "The barrier for holes is the channel's valence edge less the insulator's, and that for electrons is the insulator's conduction edge less the channel's. By our own rule, the glass's valence edge passes over one filled level for every 20 anions, which in oxides usually puts it 0.2 to 0.7 eV under the highest, and with nitrogen can put it further. Its conduction edge passes over up to as many empty levels that are spread over fewer than ten atoms.", "run_times": ["r²SCAN and HSE06 on the channel's crystal in our DFT code (8 atoms): 26 s on 16 vCPUs (Intel Xeon).", "melt, quench and vibrations of the glass with PET-MAD, 6 runs (126 atoms): 2,245 to 2,468 s each on 4 vCPUs (AMD EPYC).", "r²SCAN relaxation of the glass in our DFT code, 6 runs (126 atoms): 110 to 371 s each on 16 vCPUs (AMD EPYC).", "levels of the glass in our DFT code, once with HSE06 and twice with dielectric-dependent PBE0, 6 runs (126 atoms): 200 to 376 s each on 16 vCPUs (AMD EPYC, Intel Xeon).", "melt and quench of the insulator on the channel with PET-MAD, 10 runs (230 atoms): 702 to 1,488 s each on 16 vCPUs (AMD EPYC, Intel Xeon).", "r²SCAN relaxation of the stack in our DFT code, 10 runs (230 atoms): 87 to 315 s each on 16 vCPUs (AMD EPYC, Intel Xeon)."]}